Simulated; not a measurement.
{"formula": "Ag5Al6", "space_group": "C2/m", "property": "orbital make-up of the electronic states", "method": {"name": "r²SCAN, with Löwdin's projections of the states", "program": "our DFT code", "known_error": "In our tests on 61 crystals, our DFT code and VASP agreed within 0.05 eV on a centre and 1 point on a share nine times in ten, but another choice of orbitals often changes a share by 10 to 60% of itself, and typically moves a centre by 0.1 eV, or by 0.3 for an early metal's d and 0.7 for a metal's p."}, "notes": ["Our DFT code projects the states on free atoms' orbitals, made orthogonal by Löwdin's method, and our own script averages over energy, so counts and shares are approximate.", "A shell's centre is the mean energy of the middle 80% of its filled states, over all its element's atoms, and its marks are the means around their 10% and 90% points. Its count includes its share of the bonds, so a formally empty shell has one too.", "Energies are from the Fermi level, and states are counted down to −12 eV, or −17 for Al 3p. A shell may have gaps between its marks, so its centre is a mean and needn't be a level. Weight in a distant band can pull a mark far out, and the centre too.", "Densities of states are of both spins, and are converged to about 5%, except beside narrow peaks and in dips. Those at the Fermi level are averaged over about 0.1 eV, so beside a steep edge they take in its tail."], "caution": "Some of these results are doubtful; see the notes after them.", "structure": {"cell": {"a": 9.301, "b": 2.881, "c": 13.492, "beta": 90.57}, "sites": [["Ag", "2a", 0, 0, 0], ["Ag", "4i", 0.1748, 0, 0.2806], ["Ag", "4i", 0.2661, 0, 0.9029], ["Al", "4i", 0.0969, 0, 0.6388], ["Al", "4i", 0.367, 0, 0.5416], ["Al", "4i", 0.4585, 0, 0.1788]], "relaxed_in": "r²SCAN", "starting_structure": "a calculated one from the Alexandria database"}, "values": {"filled_shells": {"Ag 4d": {"electrons_per_atom": 9.8, "centre_eV": -5.56, "lower_mark_eV": -6.8, "upper_mark_eV": -4.1}, "Al 3p": {"electrons_per_atom": 2.3, "centre_eV": -4.21, "lower_mark_eV": -8.3, "upper_mark_eV": -0.8}}, "states_at_the_fermi_level_per_eV_per_atom": 0.29, "mean_states_per_eV_per_atom_in_ranges_from_the_fermi_level": {"−1.5 to 0 eV": 0.31, "−0.3 to 0 eV": 0.3, "0 to 0.3 eV": 0.27, "0 to 1.5 eV": 0.3}, "shares_at_the_fermi_level_percent": {"Al 3p": 52, "Ag 4d": 8, "the rest": 41}, "states_at_the_fermi_level_per_eV_per_atom_of_its_element": {"Ag 4d": 0.05, "Al 3p": 0.27}}, "ground_state": {"method": "r²SCAN", "program": "our DFT code", "energy_above_hull_meV_per_atom": 28, "magnetic_order": "none"}, "notes_on_the_results": {"notes": ["Within 1.5 eV of the Fermi level the density of states, per eV and atom and averaged over about 0.1 eV, is highest (0.34) at −1.45 eV. Within 1.5 eV of the Fermi level it is lowest (0.27) at +0.15 eV.", "The rest of the states lies in shells that aren't named, such as most elements' outer s, or in no orbital, as between the atoms. At the Fermi level it is so large that the named shells are a poor description. Most metals' empty p shells aren't projected on, so their neighbours' counts and shares take in part of that weight."]}, "run_times": {"this_property": ["Our DFT code, r²SCAN single point with density of states (11 atoms, 507 k-points, 2,880-point k-mesh for the density of states): 37 s on 16 vCPUs (AMD EPYC)."]}}